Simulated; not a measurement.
{"formula": "CuAuAl2Te4", "space_group": "I-4", "property": "lattice thermal conductivity", "of": {"temperature_K": 300}, "method": {"name": "the phonons' Boltzmann equation with three-phonon, four-phonon and isotope scattering, and wave-like tunnelling between branches, on forces from r²SCAN+rVV10", "program": "The DFT code, phono3py 4.13 and FourPhonon 1.3, with our own scripts for the force constants", "known_error": "In our test of r²SCAN near 300 K on 44 crystals that are bonded in three dimensions, it lay typically 13% above single crystals' measured values and 50% above polycrystals', and one in ten was off by a factor of 2."}, "notes": ["Cu and Au are ordered here on sites with like surroundings, over which a real sample may mix them at random. The conductivity is the ordered model's. Scattering by disorder is left out, so the disordered alloy's may be several times lower, above all where it mixes unlike masses.", "The conductivity is a mean over directions, for the perfect lattice as it is at 0 K, whether or not that survives to this temperature.", "The force constants were fitted to the forces in 178 randomly displaced supercells, with Born charges found by perturbation theory with r²SCAN.", "The strongest bonds set the cubic forces' share, which says little of a loosely held atom.", "The carriers' medians are weighted by the heat that each mode carries, and that of the free path needn't be the product of the other two. These medians follow whichever modes still carry the heat, so more scattering can raise them.", "Branches are counted from the lowest at each wavevector.", "The phonons' mesh has 1,210 wavevectors, and a listed mode's share of the heat is that of all its equivalent wavevectors together. The modes nearest Γ also stand for the longer waves that the mesh misses, so their shares, and those of the lowest frequencies, depend on the mesh. The four-phonon rates are sampled at random, so the lifetime and share of a mode that is scattered mostly that way can be far off.", "Tunnelling between branches is in the conductivity, and is left out of the shares of the heat and of the medians.", "Wavevectors q are in the reciprocal axes of the conventional cell.", "The values leave out spin–orbit coupling.", "The remaining notes are on the crystal's structure and ground state.", "r²SCAN+rVV10 puts Cu's and Ag's filled d levels too high, so such a compound's gap is typically 0.6 to 1.1 eV too narrow, and can close.", "With spin–orbit coupling a gap in r²SCAN+rVV10 is usually too narrow, so it needn't be nearer the real one than the gap without."], "structure": {"cell": {"a": 6.12, "c": 12.072}, "sites": [["Cu", "2a", 0, 0, 0], ["Au", "2c", 0, 0.5, 0.25], ["Al", "2b", 0, 0, 0.5], ["Al", "2d", 0, 0.5, 0.75], ["Te", "8g", 0.2388, 0.2521, 0.88]], "relaxed_in": "r²SCAN+rVV10", "starting_structure": "a calculated one from the Open Quantum Materials Database"}, "values": {"conductivity_W_per_m_K": 1.4, "conductivity_by_axis_W_per_m_K": {"a": 1.5, "b": 1.5, "c": 1.1}, "isotopically_pure_conductivity_W_per_m_K": 1.4, "conductivity_in_100_nm_grains_W_per_m_K": 0.85, "conductivity_by_axis_within_one_100_nm_grain_W_per_m_K": {"a": 0.93, "b": 0.93, "c": 0.69}, "frequency_below_which_heat_is_carried_in_100_nm_grains_cm-1": {"50%": 50, "90%": 98}, "percent_of_heat_by_the_lowest_three_branches_in_100_nm_grains": 33, "lattice_thermal_diffusivity_mm2_per_s": 1.0, "isochoric_heat_capacity_MJ_per_m3_K": 1.38, "heat_carriers": {"median_free_path_nm": 31, "median_speed_km_per_s": 1.5, "median_lifetime_ps": 22, "percent_of_heat_capacity_that_carries_half_the_heat": 0.3}, "frequency_below_which_heat_is_carried_cm-1": {"50%": 19, "90%": 83}, "percent_of_heat_by_frequency_cm-1": {"0 to 20": 51, "20 to 40": 9, "40 to 60": 20, "60 to 80": 10, "80 to 100": 5, "100 to 120": 1, "over 120": 4}, "percent_of_heat_by_branch": {"1": 34, "2": 18, "3": 7, "4": 10, "5": 8, "6": 4, "7 to 24": 19}, "modes_that_carry_the_most_heat": [{"branch": 1, "at": "q = (1/11, 0, 0)", "equivalent_wavevectors": 4, "frequency_cm-1": 11, "speed_km_per_s": 2.1, "lifetime_ps": 340, "percent_of_heat": 12.4}, {"branch": 1, "at": "q = (1/11, 0, 1/5)", "equivalent_wavevectors": 8, "frequency_cm-1": 11, "speed_km_per_s": 1.4, "lifetime_ps": 220, "percent_of_heat": 6.8}, {"branch": 2, "at": "q = (1/11, 0, 0)", "equivalent_wavevectors": 4, "frequency_cm-1": 11, "speed_km_per_s": 2.0, "lifetime_ps": 200, "percent_of_heat": 6.4}, {"branch": 1, "at": "q = (1/11, 1/11, 0)", "equivalent_wavevectors": 4, "frequency_cm-1": 11, "speed_km_per_s": 1.5, "lifetime_ps": 250, "percent_of_heat": 3.8}, {"branch": 3, "at": "q = (1/11, 0, 0)", "equivalent_wavevectors": 4, "frequency_cm-1": 17, "speed_km_per_s": 3.3, "lifetime_ps": 32, "percent_of_heat": 2.9}, {"branch": 2, "at": "q = (1/11, 1/11, 0)", "equivalent_wavevectors": 4, "frequency_cm-1": 16, "speed_km_per_s": 2.0, "lifetime_ps": 85, "percent_of_heat": 2.5}, {"branch": 2, "at": "q = (0, 0, 1/5)", "equivalent_wavevectors": 2, "frequency_cm-1": 12, "speed_km_per_s": 2.0, "lifetime_ps": 130, "percent_of_heat": 2.4}, {"branch": 1, "at": "q = (0, 0, 1/5)", "equivalent_wavevectors": 2, "frequency_cm-1": 12, "speed_km_per_s": 2.0, "lifetime_ps": 130, "percent_of_heat": 2.4}], "heat_capacity_weighted_anharmonic_linewidth_percent_of_frequency": 3.6, "cubic_forces_at_classical_thermal_displacements_percent_of_harmonic": 21, "four_phonon_percent_of_heat_carrying_phonons_scattering": 28, "tunnelling_percent_of_conductivity": 6}, "ground_state": {"method": "r²SCAN+rVV10", "program": "dft", "energy_above_hull_meV_per_atom": 24, "magnetic_order": "none"}, "notes_on_the_results": {"notes": ["The conductivity would be 42% higher without four-phonon scattering, and unchanged in the relaxation-time approximation.", "Our own correction for the longest sound waves, which phono3py's mesh samples poorly, gives 16% of the conductivity.", "The grains' walls are taken to scatter every phonon. The conductivity in grains includes 0.09 W/(m K) of tunnelling, which was calculated again with the walls' scattering added to the modes' widths. The values by axis within one grain include tunnelling.", "Tunnelling isn't calculated again for the mean values without four-phonon scattering and with one isotope of each element, but is held at 0.09 W/(m K).", "By the fitted force constants, the lowest optical mode at Γ is 34 cm⁻¹, moving the atoms mostly perpendicular to c, with 47% of its kinetic energy on Au, 38% on Te and 11% on Cu; and the lowest mode of the waves that double the cell, at q = (1/2, 1/2, 0), is 26 cm⁻¹, moving the atoms mostly perpendicular to c, with 66% of its kinetic energy on Au and 29% on Te. Under 40 cm⁻¹ the fit can be off by tens of cm⁻¹, and can hide a weak instability. A mode can be low because its atoms are heavy, so these shares needn't show which atom is held most loosely.", "A separate calculation of its harmonic spectrum, by frozen waves, found no imaginary mode at its own wavevectors."]}, "run_times": {"this_property": ["Drawing of randomly displaced supercells: 2 s on 4 vCPUs (AMD EPYC).", "r²SCAN+rVV10 single point, 162 runs: from 7 s (32 atoms, 2×2×2 k-mesh) to 20 s (40 atoms, 12 k-points) on 16 vCPUs, summing to 31 min.", "r²SCAN+rVV10 single point, 20 runs (24 atoms, 9 k-points): 16 to 21 s each on 4 vCPUs (AMD EPYC), summing to 6.3 min.", "r²SCAN DFPT permittivity and Born charges with their ground state (8 atoms, 5×5×5 k-mesh, 7×7×7 k-mesh for the density and further k-points of its own for the field's response): 60 s on 16 vCPUs (AMD EPYC).", "phono3py and FourPhonon, phonon Boltzmann transport with three-phonon scattering and randomly sampled four-phonon processes, after a fit of force constants to given forces (8 atoms, 1,210 three-phonon q-points): 3.5 min on 16 vCPUs (Intel Xeon).", "Together these used 10 vCPU-hours."]}}